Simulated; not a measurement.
{"property": "core-level binding energies and their shifts (XPS)", "surface": "α-cristobalite SiO₂(101) with 4.9 single silanols per nm²", "species": "What this step leaves on the surface.", "step": "Co-reactant's ligand exchange, on α-cristobalite SiO₂(101) with 4.9 single silanols per nm²: first MoOCl₄ binds at O–H and loses Cl as HCl; and in this step H₂S replaces the grafted group's Cl with SH, releasing HCl", "equation": "O–MoOCl₃* + H₂S → O–MoOCl₂(SH)* + HCl", "notation": "A star marks what is bound to the surface. The atoms before a grafted atom count the surface's hydrogens that its ligands have taken, and it may be bonded to more.", "molecules": ["MoOCl₄, tetrachlorooxomolybdenum", "H₂S, hydrogen sulfide", "HCl, hydrogen chloride"], "structure_from": "r²SCAN+rVV10 in our DFT code relaxed it, after a search with a learned potential. In that functional the step's energy is +0.20 eV, where a negative one is downhill. That doesn't show that the step occurs, and the product may have lower forms.", "series": ["Core levels after a step on α-cristobalite SiO₂(101) with 4.9 single silanols per nm²: first MOCl₄ binds at O–H and loses Cl as HCl; and in this step H₂S replaces the grafted group's Cl with SH, releasing HCl, changing the central atom M", "Core levels after a step on α-cristobalite SiO₂(101) with 4.9 single silanols per nm²: first a precursor of Mo binds at O–H and loses Cl as HCl; and in this step H₂S replaces the grafted group's Cl with SH, releasing HCl, changing the rest of the precursor", "Core levels after a step on α-cristobalite SiO₂(101) with 4.9 single silanols per nm²: first MoOCl₄ binds at O–H and loses Cl as HCl; and in this step HY replaces the grafted group's Cl with Y, releasing HCl, changing the molecule HY"], "slab": "The slab was cut from the bulk crystal, with two sheets of tetrahedra. Its lowest layers are held at the bulk's places, and their cut bonds are capped with H. Its top was annealed with the learned potential PET-MAD-S 1.6, and r²SCAN+rVV10 then chose among several forms. Here its cell has 65 O, 32 Si, 16 H, Mo, 2 Cl and S in all, on 1.63 nm², which makes 0.61 of the added species per nm².", "definition": "A binding energy is the energy that takes one electron out of that atom's core shell, with the other electrons relaxed and the nuclei held, as in the main line of an X-ray photoelectron spectrum (XPS). It counts from the clean face's vacuum level, with the substrate's own lines held where they are on the clean face, as spectra are aligned in practice. A measured spectrum counts from the sample's Fermi level, and so lies several eV lower, so it's the distances between the lines here, the substrate's included, that compare with one. A shift is this line less the other, so that a positive one is a higher binding energy. Its initial-state part is the change in the depth of the shell's Kohn–Sham level without a hole, and its final-state part is the rest, which is negative where the hole is better screened. Satellites, multiplets and vibrations are left out.", "method": "Plane-wave PAW DFT in VASP 6.6.1, in r²SCAN, HSE06 and PBEsol, all on that one structure, with a cutoff of 450 eV, real-space projectors, Gaussian smearing of 0.05 eV, the Γ point, and the Coulomb kernel cut off across the vacuum. The PAW files are O, Si_GW, H, Mo_sv, Cl_GW and S_GW. Each energy is the difference of two self-consistent total energies, with and without the hole (ΔSCF). The hole is spherical and has no spin, and the rest of the core is frozen. The runs have no spin. The electron leaves the slab. Our own classical correction turns the thin slab, with a hole in every cell, into a thick solid with one hole. It treats the hole as a charge in a layered dielectric (after Komsa and Pasquarello, Phys. Rev. Lett. 110, 095505, 2013), whose permittivity is the slab's own answer to a field in r²SCAN. With a hole the bands' fillings are held, with few or no empty bands, so VASP's warnings of too few bands and of their order are expected. The energy is minimised until a step gains under 3 meV, or for at most 16 steps (twice, if those still gain over 30), in PBEsol from the ground state's orbitals, and then in each other functional from the last one's. That aims at the state which grows out of the ground state, though where the hole pulls an empty level down, electrons can drift into it. Charges are Bader's, from critic2, and count the hole's own. They're only a rough guide to a shift, since a hole makes its atom's basin swell, and the border between two atoms of one element moves easily. So a species' gain of Bader electrons overstates what the hole draws from the slab, most of all where its atom is bonded to the surface. A bond here is a distance within about 0.4 Å of the sum of two covalent radii.", "scale": "", "known_errors": "Our lab check was on OH, water and small molecules on oxides, half of them on TiO₂. r²SCAN missed 14 measured shifts between two lines of one element in one sample by 0.30 eV on average, or 11% of their mean size (HSE06 by 0.31 eV and PBEsol by 0.29 eV), and by 1.1 at most, and had the right sign in 14 of the 14 of 0.2 eV or more. It missed 4 distances between lines of unlike elements by 0.34 eV on average, or 0.16% (HSE06 by 0.26 eV and PBEsol by 0.53 eV), and by 0.5 at most. That met our own marks. It had no case like this one, with such a species on this sort of substrate, so these values' errors may be larger. A transition metal's own line in a compound is less sure: r²SCAN missed 6 measured shifts of Ti, Cr, Fe and Co between gases by 0.45 eV on average, or 18% (HSE06 by 0.30 eV). The scale of Mo is set in a metallic crystal, and carries over to other materials less well. On such scales r²SCAN's binding energies of gases were off from measurements by -0.1 to +0.1 eV for Sn, -1.2 to -0.3 eV for Ti, -1.1 to -0.3 eV for Cr, +0.3 to +0.4 eV for Fe and +0.2 to +0.9 eV for Co (at most 0.3%), and no other element was tested. A distance between such a line and another element's has that error too, and shifts between like compounds should be surer. On the molecules by which we chose the PAW files, r²SCAN's shifts differed on average from those of all-electron PySCF, whose whole core relaxes, by 0.17 eV for Mo (3%; 4 molecules; 0.04 eV in the final-state part alone), 0.09 eV for Cl (3%; 7 molecules; 0.03 eV in the final-state part alone), 0.29 eV for S (6%; 6 molecules; 0.05 eV in the final-state part alone), 0.03 eV for O (2%; 8 molecules; 0.05 eV in the final-state part alone) and 0.18 eV for Si (7%; 6 molecules; 0.11 eV in the final-state part alone). In tests on a few insulators and semiconductors, a line moved by 0.03 eV on average and 0.16 at most with the holes twice as far apart, at the same coverage (21 holes, in PBEsol); by 0.03 eV on average and 0.10 at most with a thicker slab (9 holes, in PBEsol); by 0.01 eV on average and 0.08 at most with a finer k-mesh (15 holes, in PBEsol); by 0.03 eV on average and 0.13 at most with a cutoff of 600 eV and exact projectors (9 holes, in r²SCAN). Between our thin slabs of one compound, the distance of the substrate's own lines from each other varies by up to about 0.4 eV (0.7 in SrTiO₃). No shift of a surface species from a free molecule was checked against measurements, and such a one also has the error of the face's vacuum level. The lines are for this coverage, and include the field of the species in the other cells. In three PBEsol tests outside metals, a quarter of the coverage moved a line by 0.14 to 0.37 eV, or 14 to 27% of the species' change to the vacuum level. A line also depends on its structure: bonds 0.02 Å shorter moved one molecule's Hf 4f by 0.22 eV.", "substrate": {"about": "Its own lines are of a hole on one atom near the clean slab's middle, which is only 4 Å under its outermost atoms, moved by their initial-state shifts to the mean of that element's atoms there.", "binding_energy_eV": {"Si 2p3/2": {"r²SCAN": 108.64, "HSE06": 108.69, "PBEsol": 108.4}, "O 1s": {"r²SCAN": 537.97, "HSE06": 537.95, "PBEsol": 537.94}}, "electronic_permittivity_in_the_slab's_middle_in_r²SCAN": 2.2, "change_of_the_vacuum_level_from_the_clean_face's_in_r²SCAN_eV": 0.11}, "lines": [{"line": "Mo 3d5/2", "atom": "Mo1", "which_is": "Mo in Cl2HMoOS, bonded to O, 2 Cl and S, and to O of the surface", "atoms_like_it_with_itself": 1, "bond_lengths_ang": {"O": [1.66], "Cl": [2.31, 2.34], "S": [2.4], "surface O": [1.84]}, "height_over_the_clean_face's_outermost_heavy_atom_ang": 1.8, "rerun": "So r²SCAN and HSE06 were run again from r²SCAN's own ground state, which stops sooner, with less of that transfer, and those are the values here. Where a transfer is real, the first value may be the better one. PBEsol's correction for the images takes the new dipole too. At first r²SCAN gave 238.79 eV.", "doubt": "Its energy was slow to settle, probably as electrons drifted into a level that the hole pulls down. So every functional's value may include some or all of that transfer, and a measured line may be split, or lie higher. The functionals differ by over 1 eV, which is far more than usual.", "binding_energy_eV": {"r²SCAN": 238.97, "HSE06": 239.72, "PBEsol": 238.39}, "shifts": [{"from": "free MoOCl4's Mo bonded to O and 4 Cl", "eV": {"r²SCAN": -1.1, "HSE06": -1.07, "PBEsol": -1.14}, "initial-state_part_in_r²SCAN_eV": -0.26, "final-state_part_in_r²SCAN_eV": -0.84}], "in_r²SCAN": {"bader_charge_without_and_with_the_hole_e": [2.42, 2.05], "species'_gain_of_bader_electrons_with_the_hole": 0.36, "correction_for_the_hole's_images_already_included_eV": 2.2}}, {"line": "Cl 2p3/2", "atom": "Cl2", "which_is": "Cl in Cl2HMoOS, bonded to Mo", "atoms_like_it_with_itself": 2, "bond_lengths_ang": {"Mo": [2.31]}, "height_over_the_clean_face's_outermost_heavy_atom_ang": 3.1, "binding_energy_eV": {"r²SCAN": 205.09, "HSE06": 205.18, "PBEsol": 205.1}, "shifts": [{"from": "free MoOCl4's Cl bonded to Mo", "eV": {"r²SCAN": -0.7, "HSE06": -0.66, "PBEsol": -0.72}, "initial-state_part_in_r²SCAN_eV": -0.07, "final-state_part_in_r²SCAN_eV": -0.63}], "in_r²SCAN": {"bader_charge_without_and_with_the_hole_e": [-0.47, 0.11], "species'_gain_of_bader_electrons_with_the_hole": 0.21, "range_of_the_like_atoms'_initial-state_shifts_from_this_one_eV": [0.0, 0.06], "correction_for_the_hole's_images_already_included_eV": 2.26}}, {"line": "S 2p3/2", "atom": "S3", "which_is": "S in Cl2HMoOS, bonded to H and Mo", "atoms_like_it_with_itself": 1, "bond_lengths_ang": {"H": [1.35], "Mo": [2.4]}, "hydrogen_bonds": ["accepted from O, 2.56 Å from the H"], "height_over_the_clean_face's_outermost_heavy_atom_ang": 1.4, "binding_energy_eV": {"r²SCAN": 168.38, "HSE06": 168.46, "PBEsol": 168.37}, "shifts": [{"from": "free H2S's S bonded to 2 H", "eV": {"r²SCAN": -1.82, "HSE06": -1.74, "PBEsol": -1.83}, "initial-state_part_in_r²SCAN_eV": 0.45, "final-state_part_in_r²SCAN_eV": -2.27}], "in_r²SCAN": {"bader_charge_without_and_with_the_hole_e": [-0.32, -0.24], "species'_gain_of_bader_electrons_with_the_hole": 0.16, "correction_for_the_hole's_images_already_included_eV": 2.2}}, {"line": "O 1s", "atom": "O4", "which_is": "O in Cl2HMoOS, bonded to Mo", "atoms_like_it_with_itself": 1, "bond_lengths_ang": {"Mo": [1.66]}, "height_over_the_clean_face's_outermost_heavy_atom_ang": 2.9, "binding_energy_eV": {"r²SCAN": 537.91, "HSE06": 538.05, "PBEsol": 537.89}, "shifts": [{"from": "the substrate's own line", "eV": {"r²SCAN": -0.07, "HSE06": 0.1, "PBEsol": -0.05}, "initial-state_part_in_r²SCAN_eV": 1.78, "final-state_part_in_r²SCAN_eV": -1.85}, {"from": "free MoOCl4's O bonded to Mo", "eV": {"r²SCAN": -1.21, "HSE06": -1.17, "PBEsol": -1.23}, "initial-state_part_in_r²SCAN_eV": -0.42, "final-state_part_in_r²SCAN_eV": -0.79}], "in_r²SCAN": {"bader_charge_without_and_with_the_hole_e": [-0.68, -0.46], "species'_gain_of_bader_electrons_with_the_hole": 0.23, "correction_for_the_hole's_images_already_included_eV": 2.22}}, {"line": "O 1s", "atom": "O5", "which_is": "surface O bonded to Si, and to Mo of the species", "atoms_like_it_with_itself": 1, "bond_lengths_ang": {"Si": [1.65], "species Mo": [1.84]}, "height_over_the_clean_face's_outermost_heavy_atom_ang": 0.1, "doubt": "Its energy was slow to settle, probably as electrons drifted into a level that the hole pulls down. So every functional's value may include some or all of that transfer, and a measured line may be split, or lie higher. ", "binding_energy_eV": {"r²SCAN": 538.06, "HSE06": 538.08, "PBEsol": 538.09}, "shifts": [{"from": "the substrate's own line", "eV": {"r²SCAN": 0.09, "HSE06": 0.12, "PBEsol": 0.15}, "initial-state_part_in_r²SCAN_eV": 1.36, "final-state_part_in_r²SCAN_eV": -1.27}], "in_r²SCAN": {"bader_charge_without_and_with_the_hole_e": [-1.25, -0.79], "correction_for_the_hole's_images_already_included_eV": 2.15}}], "agreement_of_the_functionals": {"shifts_whose_sign_they_agree_on": 4, "shifts_whose_sign_they_disagree_on": 0, "other_shifts_within_0.1_eV_of_zero_in_one_or_more": 2, "their_mean_span": "0.08 eV, or 10% of the shifts' mean size"}, "clean_face's_top_atoms'_binding_energies_in_r²SCAN_eV": ["O bonded to H and Si, 0.3 Å deep: 538.52", "O bonded to 2 Si, 1.3 Å deep: 538.13", "O bonded to 2 Si, 1.9 Å deep: 538.04", "O bonded to 2 Si, 2.9 Å deep: 537.98"], "structure": {"about": "In Å, with z along the outward normal. The atoms with lines are numbered, and the rest of the species and the slab's nearest atoms follow.", "cell_ang": [[12.857, 0.0, 0.0], [-2.052, 12.692, 0.0], [0.0, 0.0, 22.0]], "atoms": ["Mo1 0.00 0.00 0.00", "Cl2 0.81 -1.71 1.33", "S3 2.37 0.19 -0.33", "O4 -0.35 1.20 1.09", "O5 -0.21 0.82 -1.63", "Cl -1.99 -1.23 -0.14", "H 2.37 1.11 -1.32", "Si -0.02 1.41 -3.16", "H -3.42 0.02 -1.42", "O 1.25 2.39 -3.08", "H 3.17 -2.15 -1.02", "O -1.37 2.20 -3.52", "O 0.18 0.20 -4.20", "H -0.40 -3.13 -1.32", "O 2.42 -0.93 -3.52", "O 0.03 -2.73 -2.08", "O -3.76 0.53 -2.17", "O 3.75 2.55 -3.84", "O 3.53 -2.64 -1.77", "Si 2.29 3.20 -4.04"]}, "run_times": ["the ground state of a slab in VASP, in PBEsol and then r²SCAN and then HSE06, with its answer to a field (117 atoms): 1,444 s on 16 vCPUs (AMD EPYC).", "a core hole of a slab in VASP, in PBEsol and then r²SCAN and then HSE06, 5 runs (117 atoms): 778 to 1,603 s each on 16 vCPUs (AMD EPYC).", "a core hole of a slab in VASP, in r²SCAN and then HSE06 (117 atoms): 967 s on 16 vCPUs (AMD EPYC)."]}